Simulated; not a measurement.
{"material": "amorphous Sn₀.₇Nb₀.₃O₂.₁₅ on InP", "family": "amorphous insulators on silicon, germanium and other cubic channels", "design": {"channel": "InP", "host": "Sn", "guest": "Nb", "share": 0.3, "nitrogen": 0}, "what": "one periodic stack of amorphous Sn₀.₇Nb₀.₃O₂.₁₅ and InP(001), with two interfaces", "formula": "In48Nb14Sn33O113P40", "method": "A stack is periodic, with two abrupt interfaces on InP(001), and has no native oxide, interlayer, hydrogen or fixed charge. Both of the channel's faces end in In. The insulator has just enough extra anions to take the electrons of the faces' cut bonds. The insulator was melted and quenched between the faces by the learned potential PET-MAD, with every mass set to 25 u, under restraints that keep the channel whole, its back bonds free of anions, the anions apart and the film unpolarised. Then r²SCAN relaxed it for up to about eight steps at one k-point, with the channel's inner planes held, and lined up the two sides by the potentials at their atoms. The insulator's edges are medians over 6 cells of the glass alone, which PET-MAD quenched and r²SCAN relaxed. They are from PBE0 with 1/ε∞ of exact exchange, in one snapshot of PET-MAD's zero-point and 300 K vibrations. The channel's edges are HSE06's at r²SCAN's lattice, with the valence edge raised as spin–orbit coupling raises r²SCAN's. The code is our DFT code, but for the channel's lattice and spin–orbit shift and the glass's ε∞, which are VASP's.", "check_against_measurements": {"summary": "This method failed its check, against internal photoemission from one group on 12 channels and photoemission from seven groups on silicon. Between channels, a change in the insulator's conduction edge over the channel's valence edge was 0.68 eV off (root mean square), where 0.5 was allowed and predicting no change gives 0.70. A change of insulator was 0.69 eV off for electrons, against 0.64, and 0.87 for holes, against 0.92. Without silica, both were about twice as far off as predicting no change. Against internal photoemission, the conduction edges of insulators other than silica lay 0.5 eV too low on silicon, on average, and 0.5 eV too high on germanium. Barriers for holes were 0.7 eV too high on average, and Al₂O₃'s and HfO₂'s on silicon 0.9 to 2.3 eV too high. Nine of the alloy channels weren't compared, SiGe among them. The channel's gap, which the barrier for electrons subtracts, is unchecked, as are the density, the permittivity and the bonds.", "properties": {}}, "caveats": ["The potential feels no long-range field, and it sets where the ions near the interface end up, and so the interface's dipole. Melting eight pairs again in r²SCAN moved their mean barriers by up to 0.7 eV, and the standard errors leave that out.", "A stack has a gap if r²SCAN gives it over 0.3 eV at its one k-point. The others are averaged in, and the mean is unsound if they are the majority.", "By our own rule, a cell is partly crystallised if its cations' strongest Bragg peak is over half a perfect crystal's. Glassy ones have 0.15 to 0.4 of it, and some lie between.", "The hybrid's gaps of these glasses can miss those of real films by about 2 eV either way. Silica's is 9.9 eV against a measured 8.9 (Afanas'ev and Stesmans, 2000)."], "this_stack": {"electron_barrier_ev": 0.855, "hole_barrier_ev": 2.096, "r2scan_gap_at_one_k_point_ev": 1.374}, "mean_of_all_stacks": {"electron_barrier_ev": 0.341, "hole_barrier_ev": 2.61, "percent_with_a_gap": 80.0}, "partly_crystallised": false, "strongest_bragg_peak_of_the_cations": 0.214, "mean_atom_of_the_channel_faces": {"bonds_to_insulator_anions": 2.438, "bonds_to_insulator_cations": 0.125, "bonds_along_the_face": 0.0, "share_with_under_four_bonds": 0.0}, "largest_force_left_ev_angstrom": 0.051, "quench_ps": 14.1, "structure_from_learned_potential": {"lattice_angstrom": [[11.81, 0.0, 0.0], [0.0, 11.81, 0.0], [0.0, 0.0, 35.617]], "sites_fractional": [["In", 0.9968, 0.9933, 0.4104], ["In", 0.2089, 0.2152, 0.4196], ["In", 0.0223, 0.5259, 0.407], ["In", 0.2672, 0.7487, 0.4157], ["In", 0.4871, 0.9987, 0.4093], ["In", 0.7341, 0.2205, 0.4189], ["In", 0.5641, 0.5306, 0.4207], ["In", 0.7553, 0.7728, 0.4163], ["P", 0.1348, 0.3746, 0.3738], ["P", 0.361, 0.1311, 0.3744], ["P", 0.1313, 0.8664, 0.3744], ["P", 0.3902, 0.6185, 0.3748], ["P", 0.628, 0.3681, 0.3764], ["P", 0.8712, 0.1253, 0.3724], ["P", 0.6274, 0.8805, 0.3701], ["P", 0.8687, 0.6344, 0.3738], ["In", 0.0014, 0.254, 0.333], ["In", 0.2481, 0.998, 0.3317], ["In", 0.0002, 0.7506, 0.3315], ["In", 0.2588, 0.5032, 0.3328], ["In", 0.4973, 0.2521, 0.333], ["In", 0.751, 0.0027, 0.3303], ["In", 0.5001, 0.7496, 0.3321], ["In", 0.7494, 0.4972, 0.3326], ["P", 0.125, 0.125, 0.2901], ["P", 0.375, 0.375, 0.2901], ["P", 0.125, 0.625, 0.2901], ["P", 0.375, 0.875, 0.2901], ["P", 0.625, 0.125, 0.2901], ["P", 0.875, 0.375, 0.2901], ["P", 0.625, 0.625, 0.2901], ["P", 0.875, 0.875, 0.2901], ["In", 0.0, 0.0, 0.2487], ["In", 0.25, 0.25, 0.2487], ["In", 0.0, 0.5, 0.2487], ["In", 0.25, 0.75, 0.2487], ["In", 0.5, 0.0, 0.2487], ["In", 0.75, 0.25, 0.2487], ["In", 0.5, 0.5, 0.2487], ["In", 0.75, 0.75, 0.2487], ["P", 0.125, 0.375, 0.2072], ["P", 0.375, 0.125, 0.2072], ["P", 0.125, 0.875, 0.2072], ["P", 0.375, 0.625, 0.2072], ["P", 0.625, 0.375, 0.2072], ["P", 0.875, 0.125, 0.2072], ["P", 0.625, 0.875, 0.2072], ["P", 0.875, 0.625, 0.2072], ["In", 0.0, 0.25, 0.1658], ["In", 0.25, 0.0, 0.1658], ["In", 0.0, 0.75, 0.1658], ["In", 0.25, 0.5, 0.1658], ["In", 0.5, 0.25, 0.1658], ["In", 0.75, 0.0, 0.1658], ["In", 0.5, 0.75, 0.1658], ["In", 0.75, 0.5, 0.1658], ["P", 0.125, 0.125, 0.1243], ["P", 0.375, 0.375, 0.1243], ["P", 0.125, 0.625, 0.1243], ["P", 0.375, 0.875, 0.1243], ["P", 0.625, 0.125, 0.1243], ["P", 0.875, 0.375, 0.1243], ["P", 0.625, 0.625, 0.1243], ["P", 0.875, 0.875, 0.1243], ["In", 0.9974, 0.0041, 0.0824], ["In", 0.2514, 0.2494, 0.0811], ["In", 0.0016, 0.5031, 0.0834], ["In", 0.2539, 0.7451, 0.0847], ["In", 0.5001, 0.0053, 0.0815], ["In", 0.7423, 0.256, 0.0827], ["In", 0.5065, 0.4939, 0.0824], ["In", 0.747, 0.7526, 0.0819], ["P", 0.1373, 0.3915, 0.0414], ["P", 0.3763, 0.1254, 0.0367], ["P", 0.1196, 0.8636, 0.0473], ["P", 0.3845, 0.6277, 0.0436], ["P", 0.6072, 0.3588, 0.0383], ["P", 0.8777, 0.1403, 0.0425], ["P", 0.6247, 0.8832, 0.038], ["P", 0.8782, 0.6292, 0.0421], ["In", 0.9992, 0.2762, 0.0038], ["In", 0.2592, 0.9661, 0.0083], ["In", 0.0039, 0.7535, 0.9976], ["In", 0.2603, 0.5212, 0.997], ["In", 0.4623, 0.2443, 0.9798], ["In", 0.7667, 0.0042, 0.001], ["In", 0.4827, 0.7635, 0.9997], ["In", 0.7625, 0.4774, 0.0119], ["Sn", 0.8917, 0.1675, 0.5098], ["O", 0.7249, 0.5218, 0.9566], ["O", 0.6452, 0.2979, 0.8368], ["O", 0.7852, 0.2378, 0.9076], ["O", 0.2644, 0.2668, 0.4724], ["Nb", 0.9984, 0.3122, 0.789], ["O", 0.5141, 0.5224, 0.7105], ["O", 0.0613, 0.2129, 0.8392], ["O", 0.8412, 0.5995, 0.7133], ["O", 0.7964, 0.0583, 0.8666], ["O", 0.8186, 0.1948, 0.5583], ["O", 0.7704, 0.0267, 0.4997], ["O", 0.4346, 0.9882, 0.7634], ["O", 0.2275, 0.8965, 0.7425], ["O", 0.1133, 0.2661, 0.9589], ["O", 0.9915, 0.0337, 0.5097], ["O", 0.3028, 0.6867, 0.7265], ["O", 0.902, 0.7589, 0.949], ["O", 0.6893, 0.6516, 0.5587], ["O", 0.4531, 0.6622, 0.5256], ["O", 0.1487, 0.4108, 0.5666], ["O", 0.2302, 0.3215, 0.6385], ["O", 0.9767, 0.3827, 0.675], ["Nb", 0.1741, 0.1551, 0.9299], ["O", 0.6287, 0.0822, 0.4357], ["O", 0.7518, 0.6962, 0.8941], ["Sn", 0.6479, 0.8151, 0.5531], ["O", 0.8686, 0.3678, 0.9787], ["O", 0.9482, 0.4325, 0.4478], ["O", 0.4417, 0.4356, 0.8266], ["O", 0.1009, 0.8461, 0.9467], ["Sn", 0.9317, 0.7403, 0.7226], ["O", 0.3445, 0.1864, 0.9354], ["O", 0.4433, 0.5708, 0.4605], ["Sn", 0.4609, 0.8601, 0.6384], ["O", 0.2094, 0.3086, 0.794], ["Sn", 0.3995, 0.5028, 0.5103], ["Nb", 0.5668, 0.3867, 0.7092], ["O", 0.6061, 0.1572, 0.9625], ["O", 0.1192, 0.6376, 0.4401], ["O", 0.1179, 0.634, 0.8985], ["O", 0.1647, 0.8555, 0.8223], ["O", 0.9362, 0.5285, 0.9136], ["Sn", 0.4158, 0.603, 0.8083], ["Sn", 0.8305, 0.3968, 0.9241], ["Sn", 0.9469, 0.9358, 0.9361], ["O", 0.8787, 0.882, 0.4413], ["O", 0.481, 0.3596, 0.5057], ["Nb", 0.6496, 0.6166, 0.9216], ["Nb", 0.8256, 0.4394, 0.4793], ["O", 0.5849, 0.599, 0.8217], ["O", 0.1415, 0.6487, 0.9801], ["O", 0.8389, 0.6065, 0.4852], ["O", 0.3209, 0.6052, 0.9435], ["O", 0.6466, 0.1627, 0.6252], ["O", 0.3056, 0.6074, 0.8501], ["O", 0.9343, 0.625, 0.5807], ["O", 0.9981, 0.8884, 0.7354], ["O", 0.6155, 0.8137, 0.6546], ["O", 0.2078, 0.4571, 0.7093], ["Sn", 0.4729, 0.7431, 0.4733], ["Sn", 0.1741, 0.712, 0.8472], ["O", 0.3834, 0.4049, 0.9691], ["O", 0.4618, 0.2603, 0.7465], ["Sn", 0.6033, 0.036, 0.4896], ["O", 0.492, 0.3166, 0.669], ["O", 0.9289, 0.8647, 0.8848], ["O", 0.2581, 0.7964, 0.8927], ["O", 0.5003, 0.8028, 0.582], ["O", 0.4296, 0.0165, 0.6243], ["Sn", 0.9173, 0.1845, 0.8711], ["Nb", 0.5294, 0.0876, 0.7409], ["O", 0.9334, 0.9368, 0.9923], ["Sn", 0.486, 0.1711, 0.6401], ["O", 0.1403, 0.5637, 0.6285], ["O", 0.7977, 0.2595, 0.4727], ["O", 0.0837, 0.1144, 0.4372], ["O", 0.454, 0.8494, 0.6994], ["O", 0.2753, 0.2542, 0.543], ["O", 0.4861, 0.1027, 0.6929], ["O", 0.694, 0.4535, 0.4535], ["O", 0.2442, 0.131, 0.8767], ["O", 0.4174, 0.8514, 0.4333], ["O", 0.3333, 0.8332, 0.9747], ["O", 0.2346, 0.4939, 0.4973], ["Sn", 0.3719, 0.4681, 0.9152], ["O", 0.3764, 0.2093, 0.8266], ["Sn", 0.1576, 0.3453, 0.5119], ["Nb", 0.1933, 0.5849, 0.74], ["Nb", 0.227, 0.7483, 0.9396], ["O", 0.7233, 0.8204, 0.8251], ["O", 0.643, 0.7295, 0.7471], ["Nb", 0.8333, 0.6144, 0.5395], ["O", 0.6179, 0.6945, 0.4428], ["O", 0.8656, 0.261, 0.8219], ["O", 0.0754, 0.6535, 0.7142], ["O", 0.8129, 0.795, 0.5285], ["O", 0.0357, 0.449, 0.8331], ["O", 0.8035, 0.5374, 0.8089], ["Sn", 0.8716, 0.4383, 0.7134], ["Sn", 0.1281, 0.4312, 0.6616], ["O", 0.8132, 0.4556, 0.5339], ["O", 0.2277, 0.3933, 0.898], ["O", 0.5726, 0.8659, 0.5022], ["O", 0.9761, 0.3253, 0.8998], ["Sn", 0.848, 0.918, 0.8375], ["O", 0.0005, 0.2991, 0.5086], ["Sn", 0.9685, 0.5793, 0.8012], ["O", 0.5772, 0.7112, 0.9549], ["O", 0.7207, 0.3873, 0.6951], ["Nb", 0.1386, 0.6726, 0.4926], ["O", 0.6943, 0.9544, 0.5769], ["O", 0.0402, 0.5743, 0.5198], ["Sn", 0.3747, 0.3439, 0.7847], ["O", 0.4381, 0.078, 0.4761], ["O", 0.3746, 0.5044, 0.5699], ["Sn", 0.6817, 0.1191, 0.5749], ["O", 0.6573, 0.1513, 0.7719], ["O", 0.7132, 0.4695, 0.8903], ["O", 0.5632, 0.1379, 0.533], ["Sn", 0.4139, 0.1903, 0.8822], ["Nb", 0.7171, 0.2848, 0.7896], ["O", 0.7782, 0.0006, 0.9421], ["O", 0.3321, 0.5062, 0.7702], ["Sn", 0.3707, 0.6846, 0.5768], ["Nb", 0.657, 0.8302, 0.7056], ["Sn", 0.3043, 0.3535, 0.5906], ["O", 0.2121, 0.6795, 0.5525], ["O", 0.0115, 0.4613, 0.7596], ["O", 0.3435, 0.7411, 0.6281], ["O", 0.1818, 0.0446, 0.9634], ["O", 0.6293, 0.3897, 0.7661], ["O", 0.0466, 0.797, 0.4962], ["O", 0.0398, 0.2033, 0.7605], ["Sn", 0.0941, 0.5714, 0.5757], ["O", 0.6425, 0.9743, 0.7267], ["O", 0.4345, 0.2522, 0.5941], ["Sn", 0.7206, 0.6784, 0.794], ["O", 0.1967, 0.056, 0.7912], ["O", 0.1347, 0.6341, 0.791], ["O", 0.9884, 0.6867, 0.8457], ["Sn", 0.4032, 0.2126, 0.5076], ["O", 0.8507, 0.328, 0.7576], ["Nb", 0.3652, 0.8334, 0.7433], ["Sn", 0.078, 0.4623, 0.8869], ["Sn", 0.0911, 0.9238, 0.7785], ["O", 0.542, 0.0852, 0.8829], ["O", 0.4785, 0.3441, 0.8948], ["Sn", 0.5869, 0.4437, 0.8549], ["Sn", 0.6776, 0.1082, 0.9137], ["Nb", 0.2078, 0.1708, 0.8229], ["O", 0.4121, 0.7582, 0.7881], ["O", 0.2877, 0.7346, 0.4772], ["O", 0.5135, 0.5583, 0.8959], ["O", 0.89, 0.7207, 0.7778], ["O", 0.0165, 0.0869, 0.9111], ["O", 0.965, 0.9948, 0.8102], ["Sn", 0.9277, 0.6929, 0.8985], ["O", 0.8085, 0.8253, 0.6967], ["Sn", 0.9024, 0.899, 0.4974]]}, "structure_after_r2scan": {"lattice_angstrom": [[11.81, 0.0, 0.0], [0.0, 11.81, 0.0], [0.0, 0.0, 35.617]], "sites_fractional": [["In", 0.9938, 0.9887, 0.4109], ["In", 0.2081, 0.2109, 0.4183], ["In", 0.0118, 0.5162, 0.4076], ["In", 0.2633, 0.7446, 0.4154], ["In", 0.483, 0.9931, 0.4099], ["In", 0.7316, 0.214, 0.419], ["In", 0.5535, 0.5236, 0.4186], ["In", 0.7501, 0.7658, 0.4157], ["P", 0.1323, 0.3719, 0.3744], ["P", 0.3612, 0.1279, 0.3743], ["P", 0.1293, 0.8635, 0.3746], ["P", 0.3861, 0.6153, 0.3744], ["P", 0.6279, 0.3638, 0.3763], ["P", 0.8694, 0.1215, 0.3728], ["P", 0.6241, 0.8777, 0.3705], ["P", 0.8667, 0.6324, 0.3731], ["In", 0.9992, 0.2516, 0.3332], ["In", 0.2464, 0.9959, 0.3317], ["In", 0.9987, 0.7488, 0.3313], ["In", 0.2548, 0.5, 0.3325], ["In", 0.4966, 0.2499, 0.3328], ["In", 0.7486, 0.9999, 0.3305], ["In", 0.4976, 0.7473, 0.3319], ["In", 0.7476, 0.4947, 0.3325], ["P", 0.125, 0.125, 0.2901], ["P", 0.375, 0.375, 0.2901], ["P", 0.125, 0.625, 0.2901], ["P", 0.375, 0.875, 0.2901], ["P", 0.625, 0.125, 0.2901], ["P", 0.875, 0.375, 0.2901], ["P", 0.625, 0.625, 0.2901], ["P", 0.875, 0.875, 0.2901], ["In", 0.0, 0.0, 0.2487], ["In", 0.25, 0.25, 0.2487], ["In", 0.0, 0.5, 0.2487], ["In", 0.25, 0.75, 0.2487], ["In", 0.5, 0.0, 0.2487], ["In", 0.75, 0.25, 0.2487], ["In", 0.5, 0.5, 0.2487], ["In", 0.75, 0.75, 0.2487], ["P", 0.125, 0.375, 0.2072], ["P", 0.375, 0.125, 0.2072], ["P", 0.125, 0.875, 0.2072], ["P", 0.375, 0.625, 0.2072], ["P", 0.625, 0.375, 0.2072], ["P", 0.875, 0.125, 0.2072], ["P", 0.625, 0.875, 0.2072], ["P", 0.875, 0.625, 0.2072], ["In", 0.0, 0.25, 0.1658], ["In", 0.25, 0.0, 0.1658], ["In", 0.0, 0.75, 0.1658], ["In", 0.25, 0.5, 0.1658], ["In", 0.5, 0.25, 0.1658], ["In", 0.75, 0.0, 0.1658], ["In", 0.5, 0.75, 0.1658], ["In", 0.75, 0.5, 0.1658], ["P", 0.125, 0.125, 0.1243], ["P", 0.375, 0.375, 0.1243], ["P", 0.125, 0.625, 0.1243], ["P", 0.375, 0.875, 0.1243], ["P", 0.625, 0.125, 0.1243], ["P", 0.875, 0.375, 0.1243], ["P", 0.625, 0.625, 0.1243], ["P", 0.875, 0.875, 0.1243], ["In", 0.998, 0.0033, 0.0826], ["In", 0.2509, 0.2492, 0.0813], ["In", 0.0009, 0.5028, 0.0833], ["In", 0.2541, 0.7447, 0.0845], ["In", 0.5007, 0.0041, 0.0815], ["In", 0.7422, 0.2553, 0.0824], ["In", 0.5063, 0.4933, 0.0823], ["In", 0.7469, 0.7517, 0.082], ["P", 0.1365, 0.3907, 0.0407], ["P", 0.3743, 0.1232, 0.0366], ["P", 0.1168, 0.8603, 0.0469], ["P", 0.3833, 0.6259, 0.0428], ["P", 0.6036, 0.3554, 0.0377], ["P", 0.8776, 0.1384, 0.0418], ["P", 0.6238, 0.8808, 0.0373], ["P", 0.8758, 0.6269, 0.0413], ["In", 0.9981, 0.2751, 0.0035], ["In", 0.2572, 0.9631, 0.0085], ["In", 0.0009, 0.7507, 0.9971], ["In", 0.258, 0.5201, 0.9965], ["In", 0.4581, 0.2403, 0.9802], ["In", 0.766, 0.0019, 0.0008], ["In", 0.4812, 0.7619, 0.999], ["In", 0.7588, 0.4743, 0.0117], ["Sn", 0.8867, 0.1593, 0.5093], ["O", 0.7173, 0.5163, 0.9561], ["O", 0.6387, 0.2912, 0.8361], ["O", 0.7781, 0.2331, 0.9074], ["O", 0.2635, 0.2559, 0.4722], ["Nb", 0.9908, 0.3052, 0.7893], ["O", 0.5097, 0.5142, 0.7086], ["O", 0.0529, 0.2056, 0.8389], ["O", 0.8362, 0.5932, 0.7109], ["O", 0.7924, 0.0524, 0.8657], ["O", 0.8173, 0.18, 0.5587], ["O", 0.7668, 0.0151, 0.4991], ["O", 0.4356, 0.9776, 0.7636], ["O", 0.2276, 0.8926, 0.7427], ["O", 0.1087, 0.2644, 0.9573], ["O", 0.9877, 0.0264, 0.5068], ["O", 0.2962, 0.6803, 0.7263], ["O", 0.8988, 0.7547, 0.9481], ["O", 0.6893, 0.6394, 0.5575], ["O", 0.4489, 0.6493, 0.5248], ["O", 0.1444, 0.3987, 0.5655], ["O", 0.2223, 0.31, 0.6381], ["O", 0.9717, 0.3767, 0.6753], ["Nb", 0.1696, 0.15, 0.9301], ["O", 0.6239, 0.0771, 0.4364], ["O", 0.7488, 0.6888, 0.8929], ["Sn", 0.6465, 0.8017, 0.5523], ["O", 0.8647, 0.3638, 0.9783], ["O", 0.9094, 0.4154, 0.4389], ["O", 0.4377, 0.4293, 0.8261], ["O", 0.0987, 0.8446, 0.9448], ["Sn", 0.9276, 0.7318, 0.7213], ["O", 0.3395, 0.1804, 0.9349], ["O", 0.4341, 0.5613, 0.4593], ["Sn", 0.4583, 0.8449, 0.6376], ["O", 0.2054, 0.3025, 0.7938], ["Sn", 0.3946, 0.491, 0.509], ["Nb", 0.5639, 0.3791, 0.7096], ["O", 0.6007, 0.1531, 0.9618], ["O", 0.1118, 0.6256, 0.4405], ["O", 0.1119, 0.6289, 0.8975], ["O", 0.1567, 0.8481, 0.8218], ["O", 0.9319, 0.523, 0.9138], ["Sn", 0.4122, 0.5957, 0.8075], ["Sn", 0.8243, 0.3925, 0.9243], ["Sn", 0.9436, 0.9309, 0.9354], ["O", 0.8755, 0.8745, 0.4406], ["O", 0.4745, 0.3468, 0.5055], ["Nb", 0.6447, 0.6124, 0.921], ["Nb", 0.8059, 0.4311, 0.4776], ["O", 0.581, 0.5921, 0.8205], ["O", 0.1384, 0.6474, 0.9787], ["O", 0.8342, 0.594, 0.4836], ["O", 0.317, 0.6012, 0.9426], ["O", 0.6423, 0.1485, 0.6256], ["O", 0.3007, 0.6013, 0.8484], ["O", 0.9314, 0.611, 0.5811], ["O", 0.0028, 0.876, 0.7326], ["O", 0.6134, 0.7996, 0.6535], ["O", 0.2035, 0.4471, 0.7095], ["Sn", 0.4679, 0.7325, 0.4726], ["Sn", 0.17, 0.7062, 0.8472], ["O", 0.3806, 0.4005, 0.9683], ["O", 0.4544, 0.2554, 0.7458], ["Sn", 0.6001, 0.0248, 0.4898], ["O", 0.4973, 0.3037, 0.669], ["O", 0.9266, 0.8599, 0.8839], ["O", 0.2563, 0.7889, 0.8916], ["O", 0.4996, 0.7861, 0.5815], ["O", 0.4335, 0.0014, 0.6228], ["Sn", 0.9104, 0.1796, 0.8717], ["Nb", 0.5204, 0.0805, 0.7393], ["O", 0.9308, 0.933, 0.9913], ["Sn", 0.4813, 0.1575, 0.6407], ["O", 0.1401, 0.5498, 0.6276], ["O", 0.7867, 0.2494, 0.4742], ["O", 0.084, 0.1102, 0.4363], ["O", 0.4496, 0.8378, 0.6981], ["O", 0.2718, 0.2398, 0.5431], ["O", 0.4578, 0.0929, 0.6931], ["O", 0.6667, 0.4442, 0.4578], ["O", 0.2384, 0.1271, 0.876], ["O", 0.414, 0.8441, 0.4334], ["O", 0.3309, 0.8318, 0.9736], ["O", 0.229, 0.4819, 0.4968], ["Sn", 0.3674, 0.4627, 0.915], ["O", 0.3709, 0.2032, 0.8261], ["Sn", 0.1556, 0.3315, 0.5114], ["Nb", 0.1879, 0.5775, 0.7396], ["Nb", 0.225, 0.7467, 0.9394], ["O", 0.7194, 0.8157, 0.8237], ["O", 0.6398, 0.7296, 0.7468], ["Nb", 0.8342, 0.6012, 0.5387], ["O", 0.6109, 0.6856, 0.4414], ["O", 0.8577, 0.2526, 0.8217], ["O", 0.0698, 0.6419, 0.7124], ["O", 0.8113, 0.7836, 0.5275], ["O", 0.0305, 0.443, 0.8328], ["O", 0.7984, 0.5316, 0.8078], ["Sn", 0.8673, 0.4323, 0.7139], ["Sn", 0.1239, 0.4213, 0.6621], ["O", 0.8096, 0.4447, 0.533], ["O", 0.223, 0.3908, 0.897], ["O", 0.5691, 0.8539, 0.5019], ["O", 0.9687, 0.3212, 0.8989], ["Sn", 0.8443, 0.9118, 0.8374], ["O", 0.9989, 0.2884, 0.5053], ["Sn", 0.9631, 0.5733, 0.8009], ["O", 0.574, 0.7089, 0.9536], ["O", 0.7182, 0.3806, 0.6953], ["Nb", 0.1341, 0.6643, 0.4917], ["O", 0.6905, 0.9422, 0.5758], ["O", 0.0334, 0.5679, 0.5198], ["Sn", 0.3701, 0.3371, 0.7848], ["O", 0.4335, 0.0642, 0.4769], ["O", 0.371, 0.4903, 0.5695], ["Sn", 0.679, 0.1069, 0.5753], ["O", 0.6494, 0.1456, 0.7692], ["O", 0.71, 0.4632, 0.8894], ["O", 0.5615, 0.1278, 0.5331], ["Sn", 0.4085, 0.1832, 0.8818], ["Nb", 0.7105, 0.2761, 0.7889], ["O", 0.7739, 0.9952, 0.9413], ["O", 0.3291, 0.4984, 0.7692], ["Sn", 0.3683, 0.6691, 0.5761], ["Nb", 0.6545, 0.8254, 0.7039], ["Sn", 0.2978, 0.3412, 0.5906], ["O", 0.2096, 0.6672, 0.5525], ["O", 0.0022, 0.4544, 0.7591], ["O", 0.3407, 0.7267, 0.6271], ["O", 0.1749, 0.043, 0.9647], ["O", 0.6246, 0.3841, 0.7659], ["O", 0.0442, 0.7904, 0.4952], ["O", 0.0356, 0.198, 0.7609], ["Sn", 0.0911, 0.5598, 0.5751], ["O", 0.6344, 0.9745, 0.7204], ["O", 0.4263, 0.2391, 0.5957], ["Sn", 0.7159, 0.673, 0.7934], ["O", 0.1884, 0.0504, 0.791], ["O", 0.1291, 0.6261, 0.7898], ["O", 0.9812, 0.6811, 0.8449], ["Sn", 0.3992, 0.1993, 0.5076], ["O", 0.8446, 0.319, 0.7576], ["Nb", 0.3629, 0.8255, 0.7427], ["Sn", 0.0722, 0.4566, 0.8867], ["Sn", 0.0869, 0.9162, 0.7773], ["O", 0.5369, 0.0789, 0.8827], ["O", 0.4721, 0.3377, 0.8937], ["Sn", 0.5822, 0.4369, 0.8548], ["Sn", 0.672, 0.1025, 0.9138], ["Nb", 0.2001, 0.1652, 0.8226], ["O", 0.4087, 0.7505, 0.7874], ["O", 0.2825, 0.7268, 0.477], ["O", 0.5094, 0.5516, 0.8951], ["O", 0.8859, 0.7128, 0.7761], ["O", 0.0108, 0.0824, 0.9105], ["O", 0.955, 0.9843, 0.8063], ["Sn", 0.9238, 0.687, 0.8981], ["O", 0.8062, 0.8198, 0.6955], ["Sn", 0.8989, 0.8897, 0.4965]]}, "definitions": "The barrier for holes is the channel's valence edge less the insulator's, and that for electrons is the insulator's conduction edge less the channel's. By our own rule, the glass's valence edge passes over one filled level for every 20 anions, which in oxides usually puts it 0.2 to 0.7 eV under the highest, and with nitrogen can put it further. Its conduction edge passes over up to as many empty levels that are spread over fewer than ten atoms.", "run_times": ["r²SCAN and HSE06 on the channel's crystal in our DFT code (8 atoms): 28 s on 16 vCPUs (AMD EPYC).", "melt, quench and vibrations of the glass with PET-MAD, 6 runs (104 atoms): 2,108 to 2,240 s each on 4 vCPUs (AMD EPYC).", "r²SCAN relaxation of the glass in our DFT code, 6 runs (104 atoms): 143 to 1,644 s each on 16 vCPUs (AMD EPYC, Intel Xeon).", "levels of the glass in our DFT code, once with HSE06 and twice with dielectric-dependent PBE0, 6 runs (104 atoms): 312 to 938 s each on 16 vCPUs (AMD EPYC, Intel Xeon).", "melt and quench of the insulator on the channel with PET-MAD, 10 runs (248 atoms): 744 to 1,378 s each on 16 vCPUs (AMD EPYC, Intel Xeon).", "r²SCAN relaxation of the stack in our DFT code, 10 runs (248 atoms): 224 to 443 s each on 16 vCPUs (AMD EPYC, Intel Xeon)."]}